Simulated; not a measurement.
{"formula": "Na3PaU2N6", "space_group": "C2/m", "property": "electric field gradients and quadrupole couplings", "method": {"name": "r²SCAN", "program": "dft", "known_error": "In our tests on 74 crystals, none a known magnet or with a U, 83 quadrupole couplings lay typically 10% from the measured ones, but small ones can be far off, and in four salts with nearly degenerate d orbitals Fe's Mössbauer splittings were mostly 1.6 to 3 times too large."}, "notes": ["The gradients are for atoms at rest. Vzz is the tensor's principal value of largest size. A coupling is the size of eQVzz/h, for the isotope's tabulated quadrupole moment Q (Stone, IAEA, INDC(NDS)-0833, 2021). A site's number counts its element's sites in the structure's order.", "Spin–orbit coupling is left out, which can move the gradients at and beside Pa and U. In our tests it moved some heavy elements' by next to nothing, and Bi's in Bi₂Se₃ by over half.", "The gradients are those of the magnetic state, whose order, uneven filling of the orbitals or slight distortion can give a site a gradient or an asymmetry that the structure's symmetry forbids. Where it makes a site's atoms differ, the largest is given. An NQR line leaves out the hyperfine field of that order, which would split it.", "The remaining notes are on the crystal's structure and ground state.", "Few compounds of Pa have been made, so a missing competing phase is likelier than usual.", "A partly filled 5f shell has several states in r²SCAN, and a calculation can end in one that is up to 0.1 eV per atom above the lowest, with another gap and another ranking of the magnetic orders. In our tests against measurement, r²SCAN bound U₂N₃ too strongly, by 0.12 to 0.15 eV per atom, though it had UN's formation energy right.", "The ground state's moments on uranium are the spins alone, without the orbital moments that spin–orbit coupling brings. The real moments on uranium, and their order, may be quite different, or they may vanish.", "r²SCAN puts the filled 5f levels of uranium too high and the empty ones too low, so the real gap may be much wider than r²SCAN's.", "The ground state's two gaps alone don't show whether spin–orbit coupling has inverted the bands.", "With spin–orbit coupling a gap in r²SCAN is usually too narrow, unless the bands are inverted, so it needn't be nearer the real one than the gap without.", "r²SCAN can choose the wrong magnetic order, or give one to a crystal that really has none."], "structure": {"cell": {"a": 6.127, "b": 10.613, "c": 5.984, "beta": 109.94}, "sites": [["Na", "2a", 0, 0, 0], ["Na", "4g", 0, 0.3299, 0], ["Pa", "2d", 0, 0.5, 0.5], ["U", "4h", 0, 0.1666, 0.5], ["N", "4i", 0.2245, 0, 0.6834], ["N", "8j", 0.2292, 0.3318, 0.683]], "relaxed_in": "r²SCAN", "starting_structure": "a calculated one from the Alexandria database"}, "values": {"sites": {"Na1": {"Vzz_1e21_V_per_m2": -0.62, "asymmetry": 0.04, "Vzz_axis": "at 39° to its shortest bond (to N)", "isotope": "23Na", "quadrupole_coupling_size_MHz": 1.55, "highest_NQR_line_MHz": 0.775}, "Na2": {"Vzz_1e21_V_per_m2": -0.6, "asymmetry": 0.01, "Vzz_axis": "at 46° to its shortest bond (to N)", "isotope": "23Na", "quadrupole_coupling_size_MHz": 1.52, "highest_NQR_line_MHz": 0.76}, "Pa": {"Vzz_1e21_V_per_m2": null}, "U": {"Vzz_1e21_V_per_m2": null}, "N1": {"Vzz_1e21_V_per_m2": 1.86, "asymmetry": 0.19, "isotope": "14N", "quadrupole_coupling_size_MHz": 0.921, "highest_NQR_line_MHz": 0.734}, "N2": {"Vzz_1e21_V_per_m2": 1.8, "asymmetry": 0.2, "isotope": "14N", "quadrupole_coupling_size_MHz": 0.891, "highest_NQR_line_MHz": 0.714}}}, "ground_state": {"method": "r²SCAN", "program": "dft", "energy_above_hull_meV_per_atom": 0, "magnetic_order": "antiferromagnetic"}, "notes_on_the_results": {"notes": ["In 10²¹ V/m², Vzz comes out as +86.9 (asymmetry 0.01) at Pa and +79.6 (asymmetry 0.00) at U. That isn't given as a value, since the f shell may be partly filled, and this calculation can't be relied on for which of its orbitals are filled."]}, "run_times": {"this_property": ["r²SCAN single point with electric field gradients (12 atoms, 252 k-points, spin-polarised): 71 s on 16 vCPUs (Intel Xeon)."]}}